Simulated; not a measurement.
{"formula": "Sr3Mg7Ge4", "space_group": "C2/m", "property": "orbital make-up of the electronic states", "method": {"name": "r²SCAN, with Löwdin's projections of the states", "program": "our DFT code", "known_error": "In our tests on 61 crystals, our DFT code and VASP agreed within 0.05 eV on a centre and 1 point on a share nine times in ten, but another choice of orbitals often changes a share by 10 to 60% of itself, and typically moves a centre by 0.1 eV, or by 0.3 for an early metal's d and 0.7 for a metal's p."}, "notes": ["Our DFT code projects the states on free atoms' orbitals, made orthogonal by Löwdin's method, and our own script averages over energy, so counts and shares are approximate.", "A shell's centre is the mean energy of the middle 80% of its filled states, over all its element's atoms, and its marks are the means around their 10% and 90% points. Its count includes its share of the bonds, so a formally empty shell has one too.", "Energies are from the Fermi level, and states are counted down to −17 eV. A shell may have gaps between its marks, so its centre is a mean and needn't be a level. Weight in a distant band can pull a mark far out, and the centre too.", "Densities of states are of both spins, and are converged to about 5%, except beside narrow peaks and in dips. Those at the Fermi level are averaged over about 0.1 eV, so beside a steep edge they take in its tail.", "The rest of the states lies in shells that aren't named, such as most elements' outer s, or in no orbital, as between the atoms. Most metals' empty p shells aren't projected on, so their neighbours' counts and shares take in part of that weight.", "The empty d shell of Sr is projected on for the shares, and not for the counts.", "The d shell of Sr is wide enough to take in part of the neighbours' states, so its weight at the Fermi level can be too high."], "values": {"filled_shells": {"Ge 4s": {"electrons_per_atom": 1.7, "centre_eV": -8.27, "lower_mark_eV": -9.0, "upper_mark_eV": -4.9}, "Ge 4p": {"electrons_per_atom": 4.4, "centre_eV": -2.04, "lower_mark_eV": -3.9, "upper_mark_eV": -0.6}}, "states_at_the_fermi_level_per_eV_per_atom": 0.28, "mean_states_per_eV_per_atom_in_ranges_from_the_fermi_level": {"−1.5 to 0 eV": 0.49, "−0.3 to 0 eV": 0.37, "0 to 0.3 eV": 0.19, "0 to 1.5 eV": 0.25}, "shares_at_the_fermi_level_percent": {"Ge 4p": 37, "Sr 4d": 27, "Ge 4s": 2, "the rest": 34}, "states_at_the_fermi_level_per_eV_per_atom_of_its_element": {"Sr 4d": 0.35, "Ge 4s": 0.022, "Ge 4p": 0.37}}, "structure": {"cell": {"a": 17.298, "b": 4.489, "c": 10.599, "beta": 124.72}, "sites": [["Sr", "2a", 0, 0, 0], ["Sr", "4i", 0.3046, 0, 0.2965], ["Mg", "2c", 0, 0, 0.5], ["Mg", "4i", 0.1655, 0, 0.4271], ["Mg", "4i", 0.3186, 0, 0.9793], ["Mg", "4i", 0.4914, 0, 0.7051], ["Ge", "4i", 0.1208, 0, 0.8385], ["Ge", "4i", 0.3427, 0, 0.732]], "relaxed_in": "r²SCAN", "starting_structure": "a calculated one from the Alexandria database"}, "ground_state": {"method": "r²SCAN", "program": "our DFT code", "energy_above_hull_meV_per_atom": 43, "magnetic_order": "none"}, "notes_on_the_results": {"notes": ["Within 1.5 eV of the Fermi level the density of states, per eV and atom and averaged over about 0.1 eV, is highest (0.75) at −1.35 eV. It stays above half of that from −2.38 to −0.78 eV, which reaches beyond those 1.5 eV. Within 1.5 eV of the Fermi level it is lowest (0.12) at +0.40 eV."]}, "run_times": {"this_property": ["Our DFT code, r²SCAN single point with density of states, 2 runs (14 atoms, 9×9×9 k-mesh, 16×16×16 k-mesh for the density of states): 7.9 to 8.0 min each on 16 vCPUs (AMD EPYC).", "Of these, the runs added for the analysis of the shells (methods run: r²SCAN) used 2.1 vCPU-hours.", "Of these, the runs added for the analysis of the Fermi level (methods run: r²SCAN) used 2.1 vCPU-hours.", "A calculation may also rest on runs that weren't added for it."]}}